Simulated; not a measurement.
{"formula": "NiSn2Te2F2", "space_group": "P-4m2", "property": "phonon spectrum", "method": {"name": "harmonic phonons by finite displacements in r²SCAN", "program": "Our DFT code for the forces and phonopy 4.13 for the interpolation, with our own scripts for the force constants and sums", "known_error": "In our tests of r²SCAN, 11 of 136 crystals with a measured structure had an imaginary mode, and in 7 crystals whose lowest mode was at 20i to 73i cm⁻¹, VASP's lay within 9 cm⁻¹ of it."}, "notes": ["The force constants are from frozen waves at 6 distinct wavevectors, on a superlattice that is at least 8 Å across.", "The electrons are smeared by 0.15 eV, which weakens any anomaly that comes from the Fermi surface.", "The zone's boundary is listed only where a wave doubles the cell.", "In a metal an imaginary mode can depend on the functional: in our test on a compound without moments, one of about 70i cm⁻¹ in r²SCAN was a real 75 in PBEsol.", "The k-points can move a metal's low modes far: in our tests a denser mesh raised one by half in one metal, and made a large imaginary one real in another.", "The dispersion's lines are in the reciprocal axes of the conventional cell, and run from Γ up to the wave that doubles the primitive cell. A point with * is interpolated, which is least sure for the lowest branches, and can make a real mode imaginary. On a superlattice under 10 Å across, a low mode with * can be off by half or more, as one was in our test of HfVGe.", "A negative frequency is an imaginary one.", "The values leave out spin–orbit coupling."], "caution": "Some of these results are doubtful; see the notes after them.", "values": {"has_imaginary_modes": true, "most_imaginary_frequency_cm-1": -84, "most_imaginary_at": "Γ", "highest_frequency_cm-1": 220, "optical_frequencies_at_gamma_cm-1": [-84, -84, -49, -49, 24, 79, 79, 88, 88, 119, 146, 151, 179, 188, 188, 206, 206, 207], "frequencies_at_zone_boundary_cm-1": {"Z": [-82, -82, -46, -46, 32, 38, 38, 47, 47, 57, 94, 97, 97, 145, 163, 185, 190, 190, 205, 205, 205], "X": [-73, -71, -57, -46, 41, 53, 62, 75, 80, 82, 85, 119, 143, 143, 146, 153, 166, 175, 195, 214, 218], "R": [-73, -71, -59, -48, 45, 60, 64, 75, 80, 85, 90, 105, 142, 146, 147, 148, 164, 174, 198, 214, 218], "M": [-58, -58, -54, -49, 51, 51, 62, 72, 72, 72, 89, 121, 122, 125, 147, 154, 184, 184, 192, 192, 218], "A": [-58, -58, -56, -52, 51, 51, 63, 73, 74, 74, 88, 115, 122, 125, 149, 152, 181, 181, 196, 196, 218]}, "dispersion_cm-1": {"(ζ, 0, 0)": {"ζ = 0": [-84, -84, -49, -49, 0, 0, 0, 24, 79, 79, 88, 88, 119, 146, 151, 179, 188, 188, 206, 206, 207], "ζ = 1/8*": [-82, -72, -47, -44, -10, 21, 34, 36, 76, 80, 88, 91, 118, 143, 148, 175, 185, 188, 203, 207, 210], "ζ = 1/4*": [-78, -57, -46, -40, 31, 41, 49, 63, 71, 79, 88, 103, 120, 138, 144, 168, 177, 186, 199, 209, 214], "ζ = 3/8*": [-74, -68, -46, -45, 43, 51, 57, 74, 77, 80, 86, 121, 123, 141, 148, 163, 163, 181, 195, 212, 217], "ζ = 1/2": [-73, -71, -57, -46, 41, 53, 62, 75, 80, 82, 85, 119, 143, 143, 146, 153, 166, 175, 195, 214, 218]}, "(ζ, ζ, 0)": {"ζ = 0": [-84, -84, -49, -49, 0, 0, 0, 24, 79, 79, 88, 88, 119, 146, 151, 179, 188, 188, 206, 206, 207], "ζ = 1/8*": [-76, -66, -54, -19, -15, 25, 43, 50, 76, 82, 86, 93, 118, 141, 145, 172, 178, 190, 203, 205, 212], "ζ = 1/4*": [-73, -53, -26, -15, 43, 54, 59, 70, 73, 83, 88, 104, 125, 130, 150, 153, 161, 191, 198, 203, 218], "ζ = 3/8*": [-72, -48, -47, -28, 53, 56, 60, 70, 72, 77, 92, 117, 122, 128, 140, 154, 176, 187, 194, 196, 219], "ζ = 1/2": [-58, -58, -54, -49, 51, 51, 62, 72, 72, 72, 89, 121, 122, 125, 147, 154, 184, 184, 192, 192, 218]}, "(0, 0, ζ)": {"ζ = 0": [-84, -84, -49, -49, 0, 0, 0, 24, 79, 79, 88, 88, 119, 146, 151, 179, 188, 188, 206, 206, 207], "ζ = 1/8*": [-84, -84, -48, -48, 9, 9, 14, 29, 74, 74, 90, 90, 115, 146, 154, 180, 188, 188, 206, 206, 207], "ζ = 1/4*": [-83, -83, -47, -47, 19, 19, 24, 40, 66, 66, 94, 94, 107, 145, 158, 182, 189, 189, 205, 205, 206], "ζ = 3/8*": [-83, -83, -46, -46, 30, 30, 30, 52, 55, 55, 96, 96, 98, 145, 162, 184, 190, 190, 205, 205, 205], "ζ = 1/2": [-82, -82, -46, -46, 32, 38, 38, 47, 47, 57, 94, 97, 97, 145, 163, 185, 190, 190, 205, 205, 205]}}, "density_of_states": {"bin_width_cm-1": 20, "percent_of_modes": [1, 2, 10, 14, 8, 5, 8, 8, 6, 10, 9], "percent_imaginary": 19.1}, "mean_frequency_cm-1": null, "zero_point_energy_meV_per_atom": null, "vibrational_entropy_J_per_K_mol_atoms": null, "isochoric_heat_capacity_J_per_K_mol_atoms": null}, "structure": {"cell": {"a": 4.012, "c": 9.201}, "sites": [["Ni", "1a", 0, 0, 0], ["Sn", "2g", 0, 0.5, 0.3365], ["Te", "2g", 0, 0.5, 0.8416], ["F", "1c", 0.5, 0.5, 0.5], ["F", "1d", 0, 0, 0.5]], "relaxed_in": "r²SCAN", "starting_structure": "a calculated one from the Open Quantum Materials Database"}, "ground_state": {"method": "r²SCAN", "program": "our DFT code", "energy_above_hull_meV_per_atom": 209, "magnetic_order": "none"}, "notes_on_the_results": {"notes": ["The imaginary modes weren't calculated again with more k-points, although too few can make one where the bands are steep.", "There are imaginary modes at 6 of the 6 wavevectors that were calculated. The lowest calculated mode is 84i cm⁻¹ at Γ. It has 59% of its kinetic energy on Sn and 29% on F, and moves the atoms mostly perpendicular to c. F moves furthest. So the crystal, as calculated, would distort at 0 K, unless zero-point motion prevents it. Heat can make such a structure stable, which harmonic phonons can't show.", "The sums over the modes don't count as values, since they need every mode to be real. With every imaginary mode, which is 19.1% of all, taken as a real one of the same size, the sums over the zone give a mean frequency of 110 cm⁻¹, a zero-point energy of 20.5 meV per atom, and at 298 K an entropy of 45.3 and a heat capacity of 24.2 J/(K·mol of atoms)."]}, "run_times": {"this_property": ["Our DFT code, r²SCAN single point (7 atoms, 576 k-points): 35 s on 4 vCPUs (Intel Xeon).", "Our DFT code, r²SCAN single point, 36 runs: from 11 s (7 atoms, 576 k-points) to 87 s (14 atoms, 288 k-points) on 16 vCPUs, summing to 28 min.", "phonopy, phonon spectrum and thermal properties from given force constants (7 atoms): 2 s on 4 vCPUs (AMD EPYC).", "phonopy, phonon density of states from given force constants (7 atoms): 2 s on 4 vCPUs (AMD EPYC).", "phonopy, phonon dispersion from given force constants (7 atoms): 2 s on 4 vCPUs (AMD EPYC).", "Together these used 7.6 vCPU-hours."]}}